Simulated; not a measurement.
{"formula": "Hf3Fe2Ag", "space_group": "P4/mmm", "property": "relaxed structure and formation energy", "method": {"name": "r²SCAN", "program": "dft", "known_error": "On magnetic metals in our tests, it missed measured formation enthalpies by 0.08 eV per atom and volumes by 2% on average. Its competing phases and elements may have used any of our builds. Put on one zero, their energies agreed within 0.13 meV per atom in nine of ten, but about one magnetic run in fifty ended in another state."}, "notes": ["A learned potential took the relaxation's first steps, and DFT finished it. No distortion of lower symmetry was looked for, except any that an order of spins or orbitals brings, so the crystal may be unstable against one.", "The values with spin–orbit coupling rest on a further run, with no atom moved and the spins started along c. All the others leave it out.", "The hull is built from a list of measured and predicted phases of these elements, in the same method. Most of those were relaxed by a learned potential and then loosely by DFT, which in a few left the potential's cell as it was.", "In our tests the cohesive energies of 22 transition metals missed by 0.4 eV per atom on average, and a compound carries its elements' errors in proportion.", "The states at the Fermi level are averaged over about 0.1 eV.", "A label such as Hf1 counts that element's sites, in the structure's order.", "The formation energy is relative to hcp Hf, ferromagnetic bcc Fe and fcc Ag.", "Our list of phases has no other structure of this formula, so none was compared.", "r²SCAN puts the magnetic metals Cr, Fe and Co too low in energy beside many of their compounds, so one that has been made can seem unstable, most of all where that element is among its competing phases. In our tests, the formation energies of CoSb, Co₂P, Zr₂Co, HfCo₂, FeGe, FeSi and Cr₃Si lay about 0.1 to 0.2 eV per atom above measured ones, but those of Pt's alloys with Cr or Fe (CrPt₃, FePt, FePt₃ and Fe₃Pt) lay about as far below.", "r²SCAN can give a metal moments that are too large, or that the real one lacks, and can choose the wrong order."], "structure": {"cell": {"a": 3.17, "c": 10.198}, "sites": [["Hf", "1a", 0, 0, 0], ["Hf", "2g", 0, 0, 0.3038], ["Fe", "2h", 0.5, 0.5, 0.16], ["Ag", "1d", 0.5, 0.5, 0.5]], "relaxed_in": "r²SCAN", "before_relaxation": {"source": "a calculated one from the Alexandria database", "space_group": "P4/mmm", "cell": {"a": 3.129, "c": 10.423}, "sites": [["Hf", "1a", 0, 0, 0], ["Hf", "2g", 0, 0, 0.3002], ["Fe", "2h", 0.5, 0.5, 0.1541], ["Ag", "1d", 0.5, 0.5, 0.5]]}}, "values": {"formation_energy_eV_per_atom": -0.091, "energy_above_hull_meV_per_atom": 89, "cohesive_energy_eV_per_atom": 5.31, "band_gap_eV": 0.0, "states_at_fermi_level_per_eV_per_atom": 0.52, "unenhanced_sommerfeld_coefficient_mJ_per_K2_per_mol_of_atoms": 1.22, "density_g_per_cm3": 12.23, "volume_Å3_per_atom": 17.08, "magnetic_order": "antiferromagnetic", "kind_of_order_is_decided_in_this_method": true, "net_moment_μB_per_formula_unit": 0.0, "formation_energy_with_spin_orbit_eV_per_atom": -0.1, "band_gap_with_spin_orbit_eV": 0.0, "states_at_fermi_level_with_spin_orbit_per_eV_per_atom": 0.56, "dimensions_of_bonding": 3, "is_polar": false, "nearest_neighbours_Å": {"Hf–Fe": 2.68, "Hf–Ag": 3.0}, "neighbours": {"Hf1": "8 Fe at 2.77 Å and 6 Hf (2 at 3.10 and 4 at 3.17 Å)", "Hf2": "4 Fe at 2.68 Å, 4 Ag at 3.00 Å and 5 Hf (1 at 3.10 and 4 at 3.17 Å)", "Fe": "8 Hf (4 at 2.68 and 4 at 2.77 Å) and 5 Fe (4 at 3.17 and 1 at 3.26 Å)", "Ag": "8 Hf at 3.00 Å and 4 Ag at 3.17 Å"}, "shortest_distances_of_other_pairs_Å": {"Fe–Ag": 3.47}, "lowest_mixture_of_other_formulas": [{"formula": "Hf2Ag", "space_group": "I4/mmm", "share_of_atoms": 0.5, "formation_energy_eV_per_atom": -0.105, "structure_is_from": "the Materials Project"}, {"formula": "HfFe2", "space_group": "Fd-3m", "share_of_atoms": 0.5, "formation_energy_eV_per_atom": -0.256, "structure_is_from": "the Materials Project"}], "energy_above_that_mixture_meV_per_atom": 89}, "run_times": {"relaxation_and_ground_state": ["The learned potential PET-OMat, first guess at the structure, which DFT may not use (6 atoms): 11 s on 4 vCPUs (AMD EPYC).", "r²SCAN single point, 4 runs (6 atoms, spin-polarised): from 24 s (128 k-points) to 55 s (392 k-points, light settings) on 4 vCPUs (AMD EPYC), summing to 2.7 min.", "r²SCAN relaxation, 4 runs (spin-polarised): from 16 s (6 atoms, 392 k-points, 6 steps) to 37 s (12 atoms, 192 k-points, 6 steps) on 16 vCPUs (AMD EPYC), summing to 1.8 min.", "r²SCAN relaxation (6 atoms, 392 k-points, 6 steps): 26 s on 4 vCPUs (AMD EPYC).", "r²SCAN single point, 18 runs: from 10 s (6 atoms, 432 k-points, light settings) to 57 s (12 atoms, 243 k-points, spin-polarised, light settings) on 4 vCPUs (AMD EPYC), summing to 10 min.", "r²SCAN single point, 6 runs (12 atoms, spin-polarised): from 15 s (216 k-points, light settings) to 47 s (416 k-points) on 16 vCPUs (AMD EPYC), summing to 2.5 min.", "r²SCAN single point with band energies (12 atoms, 484 k-points, bands at 126 k-points, spin-polarised): 56 s on 16 vCPUs (AMD EPYC).", "r²SCAN single point with density of states (12 atoms, 98 k-points, 784-point k-mesh for the density of states, spin-polarised): 20 s on 16 vCPUs (AMD EPYC).", "r²SCAN+SOC single point with density of states (12 atoms, 98 k-points, 784-point k-mesh for the density of states): 59 s on 16 vCPUs (AMD EPYC).", "Together these used 2.6 vCPU-hours."]}}